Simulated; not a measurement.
{"formula": "Ca2WO5", "space_group": "P2_1/c", "property": "Seebeck coefficient against doping and temperature", "of": {"carriers": "electrons"}, "method": {"name": "Boltzmann equation at a constant relaxation time, on HSE06's bands with spin–orbit coupling, as our own script fitted them to its levels and r²SCAN's", "program": "The DFT code and BoltzTraP2 26.3.1", "known_error": "In our only tests with gaps over 1 eV in r²SCAN, on three oxides and TiCoSb, whose gaps reach 2.2 eV, it fell short of all 14 measured coefficients, typically by a third. Our checks add no k-points between the lines that a note describes, so a value can occasionally be off by several times what they show, above all where many bands cross near an edge, as in a supercell."}, "notes": ["Each mass is that of one parabolic band with as many electrons and the same conductivity or Seebeck coefficient.", "While one sign of carrier conducts, the coefficient depends on how the relaxation time changes with energy, and not on its length. The second set of values has scattering in proportion to the density of states, which in doped crystals missed measurements by more, nearly always falling short, and sometimes had the wrong sign.", "Doping only moves the Fermi level in the static crystal's bands, which is crude at 10²¹ per cm³. Phonon drag and polarons are left out, and whether the crystal can be so doped or so heated isn't calculated.", "The remaining notes are on the crystal's structure and ground state.", "In a wide-gap oxide of Ti, V, Nb, Ta, Mo or W, the gap in r²SCAN is typically 0 to 15% below the measured edge of absorption, by our tests."], "caution": "Some of these results are doubtful; see the notes after them.", "structure": {"cell": {"a": 7.435, "b": 5.285, "c": 11.062, "beta": 109.11}, "sites": [["Ca", "4e", 0.1542, 0.0812, 0.3137], ["Ca", "4e", 0.3406, 0.5103, 0.1292], ["W", "2a", 0, 0, 0], ["W", "2b", 0.5, 0, 0], ["O", "4e", 0.0055, 0.229, 0.6126], ["O", "4e", 0.1139, 0.7033, 0.6457], ["O", "4e", 0.2511, 0.1277, 0.0003], ["O", "4e", 0.3929, 0.6926, 0.9276], ["O", "4e", 0.4438, 0.1538, 0.8332]], "relaxed_in": "r²SCAN", "starting_structure": "a calculated one from the Materials Project"}, "values": {"net_doping_per_cm3": [1e+18, 1e+19, 1e+20, 1e+21], "seebeck_coefficient_microvolt_per_K": {"300 K": [-684, -487, -297, -132], "600 K": [-772, -573, -376, -182], "900 K": [-799, -601, -402, -203]}, "seebeck_coefficient_with_scattering_by_density_of_states_microvolt_per_K": {"300 K": [-572, -376, -191, -99], "600 K": [-728, -530, -338, -178], "900 K": [-789, -590, -394, -206]}, "seebeck_coefficient_by_axis_microvolt_per_K": {"best conducting": {"300 K": [-706, -508, -317, -144], "600 K": [-784, -586, -388, -191], "900 K": [-807, -609, -410, -209]}, "second": {"300 K": [-622, -424, -232, -56], "600 K": [-691, -492, -294, -93], "900 K": [-720, -522, -323, -120]}, "third": {"300 K": [-610, -413, -222, -51], "600 K": [-685, -487, -289, -90], "900 K": [-720, -522, -323, -123]}}, "conductivity_over_relaxation_time_1e18_per_ohm_m_s": {"300 K": [0.01, 0.1, 1.0, 8.8], "600 K": [0.0086, 0.086, 0.85, 8.0], "900 K": [0.0077, 0.077, 0.77, 7.4]}, "conductivity_over_relaxation_time_by_axis_1e18_per_ohm_m_s": {"best conducting": {"300 K": [0.024, 0.24, 2.4, 23], "600 K": [0.022, 0.22, 2.2, 22], "900 K": [0.021, 0.21, 2.1, 21]}, "second": {"300 K": [0.0045, 0.044, 0.4, 2.2], "600 K": [0.002, 0.02, 0.19, 1.3], "900 K": [0.0012, 0.012, 0.12, 0.91]}, "third": {"300 K": [0.0032, 0.032, 0.28, 1.4], "600 K": [0.0014, 0.014, 0.13, 0.86], "900 K": [0.00083, 0.0083, 0.08, 0.6]}}, "fermi_level_above_the_conduction_band_bottom_eV": {"300 K": [-0.13, -0.07, -0.01, 0.07], "600 K": [-0.33, -0.21, -0.09, 0.04], "900 K": [-0.55, -0.37, -0.19, 0.01]}, "conductivity_mass_in_electron_masses": {"300 K": [2.7, 2.7, 2.8, 3.2], "600 K": [3.3, 3.3, 3.3, 3.5], "900 K": [3.6, 3.6, 3.7, 3.8]}, "seebeck_mass_in_electron_masses": {"300 K": [4.4, 4.4, 4.6, 5.1], "600 K": [4.3, 4.3, 4.3, 4.1], "900 K": [3.6, 3.6, 3.5, 3.3]}, "highest_power_factor_over_relaxation_time_1e10_W_per_m_K2_s": {"300 K": 15, "600 K": 27, "900 K": 30}, "doping_at_that_power_factor_per_cm3": {"300 K": 7e+20, "600 K": 1e+21, "900 K": 1e+21}, "seebeck_coefficient_at_that_power_factor_microvolt_per_K": {"300 K": -153, "600 K": -182, "900 K": -203}, "gap_of_these_bands_eV": 4.18}, "ground_state": {"method": "r²SCAN", "program": "dft", "energy_above_hull_meV_per_atom": 41, "magnetic_order": "none"}, "notes_on_the_results": {"notes": ["The bands are r²SCAN's, corrected by a fit to HSE06's own levels at 36 k-points. Near the edges the fit misses a point that is left out of it by about 4 meV, on average.", "The bands have a gap of 4.18 eV, against a gap of 3.16 eV in r²SCAN with spin–orbit coupling.", "Within 0.3 eV of their bottom, the conduction bands have minima at Γ (one valley) and at the zone-boundary point k = (0, 0.5, 0.5) (one valley, shared by 2 bands, 0.04 eV higher). Here k is in the reciprocal axes of the conventional cell. Valleys with a barrier of under 15 meV between them count as one. Where two bands cross, the interpolation can make the crossing look like a valley.", "The sums count the calculated bands' states within 1.2 eV of the band edges, with BoltzTraP2's limit on the Fermi function's argument (fd._FD_XMAX) set to 60. For the second set, our script finds the mean squared velocity at each energy in bins of 0.005 meV, on up to eight randomly shifted k-meshes.", "BoltzTraP2 interpolated the bands from 320 k-points that symmetry leaves distinct, and misses further points near the edges by about 1 meV. The crystal's lattice planes lie up to 10.5 Å apart, so each k-point near a band edge was put on a line of 12 across the zone, at right angles to those planes. As a check, the sums were repeated with lines of half as many, and with a Fourier series that is smoother from one line to the next, each time with other random shifts. That changes the given tables of Seebeck coefficients and conductivities by 3% or less, with a coefficient's size taken as at least 86 μV/K and at most 500.", "The values without an axis are for grains of all orientations side by side. In so low a symmetry the axes are the conductivity's principal ones, which are found anew at each doping and temperature. It can conduct under 5% as well along the second and along the third as it does at best, so the coefficient there is of little use.", "The highest power factor is sought among the dopings of 10¹⁷ to 10²¹ per cm³ that give the coefficient the carriers' own sign, and leave the Fermi level within 0.5 eV of the gap. At 600 and 900 K it is still rising at one of those limits.", "The remaining notes are on the crystal's structure and ground state.", "Learned potentials relaxed some other structures of this formula and put them higher, and DFT didn't calculate them, so one may still be lower."]}, "run_times": {"this_property": ["r²SCAN+SOC single point with band energies, 6 runs (32 atoms, 24 k-points): from 28 s (bands at 6 k-points) to 63 s (bands at 42 k-points) on 16 vCPUs (AMD EPYC), summing to 4.8 min.", "Gaussian-process model of a hybrid's correction to the bands, 3 runs: 1 to 2 s each on 4 vCPUs (AMD EPYC), summing to 5 s.", "HSE06+SOC single point with band energies, 5 runs (32 atoms, 12 k-points, bands at 6 k-points, light settings): 1.9 to 4.1 min each on 32 vCPUs, summing to 12 min.", "r²SCAN+SOC single point with band energies, 4 runs (32 atoms, 24 k-points): from 68 s (bands at 48 k-points) to 5.2 min (bands at 47 k-points) on 16 vCPUs (Intel Xeon), summing to 9.1 min.", "BoltzTraP2, band interpolation and Boltzmann transport, 3 runs (32 atoms, 27 bands): from 34 s (164 irreducible k-points) to 39 s (320 irreducible k-points) on 4 vCPUs (AMD EPYC), summing to 1.8 min.", "BoltzTraP2, band interpolation and search for valleys (32 atoms, 27 bands, 137 irreducible k-points): 3 s on 4 vCPUs (AMD EPYC).", "Together these used 10 vCPU-hours."]}}